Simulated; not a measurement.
{"formula": "Ho3Cu3Sb4", "space_group": "I-43d", "property": "elastic stiffness", "method": {"name": "r²SCAN, from the stresses under strains of about 1% with the atoms relaxed, at 0 K", "program": "our DFT code", "known_error": "In our tests of r²SCAN on semiconductors and insulators without moments, the bulk modulus was typically 6% from the measured one (167 crystals), and the shear modulus 4%, mostly too high (57)."}, "notes": ["The constants are the independent ones, in Voigt's notation.", "The first three moduli are a polycrystal's, as Hill's means of Reuss's and Voigt's bounds, and they give the sound speeds and the Debye temperature. The hydrostatic bulk modulus is a single crystal's, in the limit of zero pressure. The minimum conductivity is Cahill's estimate of what vibrations alone would carry in the same solid fully disordered, at high temperature, and isn't the crystal's.", "An elastically stable crystal can still have unstable vibrations.", "With 4f held in the core, any softening from those electrons' order or their response to a strain is left out. In our tests on 19 such crystals of trivalent lanthanides, eight of them elements, the bulk modulus was typically 4% from the measured one.", "The values leave out spin–orbit coupling.", "The remaining notes are on the crystal's structure and ground state.", "Ho is calculated as trivalent, with its 4f electrons held in the core, so their moment and levels are left out. Its PAW file is pslibrary's, regenerated with an added f projector that was set by agreement with VASP.", "With spin–orbit coupling a gap in r²SCAN is usually too narrow, so it needn't be nearer the real one than the gap without.", "The ground state's values with spin–orbit coupling are our DFT code's without it, plus the changes that VASP finds in r²SCAN, since our DFT code can't add it with our PAW files that hold 4f electrons in the core."], "caution": "The crystal's structure or ground state is in some doubt; see the notes after the results.", "structure": {"cell": {"a": 9.512}, "sites": [["Ho", "12a", 0.375, 0, 0.25], ["Cu", "12b", 0.875, 0, 0.25], ["Sb", "16c", 0.0788, 0.0788, 0.0788]], "relaxed_in": "r²SCAN", "starting_structure": "a calculated one from the Materials Project"}, "values": {"bulk_modulus_GPa": 84.9, "shear_modulus_GPa": 56.2, "young_modulus_GPa": 138, "poisson_ratio": 0.23, "elastically_stable": true, "elastic_constants_GPa": {"C11": 161, "C12": 46.9, "C44": 55.6}, "density_g_per_cm3": 9.05, "hydrostatic_bulk_modulus_GPa": 84.9, "bulk_modulus_bounds_GPa": [84.9, 84.9], "shear_modulus_bounds_GPa": [56.1, 56.2], "universal_anisotropy_index": 0.0, "bulk_over_shear_modulus": 1.51, "young_moduli_along_x_y_z_GPa": [140, 140, 140], "linear_compressibilities_along_x_y_z_per_TPa": [3.93, 3.93, 3.93], "longitudinal_sound_speed_km_per_s": 4.2, "transverse_sound_speed_km_per_s": 2.49, "mean_sound_speed_km_per_s": 2.76, "debye_temperature_K": 295, "minimum_lattice_thermal_conductivity_W_per_m_K": 0.66}, "ground_state": {"method": "r²SCAN", "program": "our DFT code", "energy_above_hull_meV_per_atom": 0, "magnetic_order_without_4f_moments": "none"}, "notes_on_the_results": {"notes": ["The remaining notes are on the crystal's structure and ground state.", "The ground state's band edges weren't searched for again with spin–orbit coupling, so its gap with that may be too wide.", "Without spin–orbit coupling, a narrow gap in r²SCAN of a compound of Sb, Te, Hg or Tl can be too wide as well as too narrow."]}, "run_times": {"this_property": ["Our DFT code, r²SCAN relaxation in a fixed cell for the elastic constants, 2 runs (20 atoms, 9×9×9 k-mesh): 4.5 min (4 steps) and 5.4 min (5 steps) on 16 vCPUs (AMD EPYC)."]}}